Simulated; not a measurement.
{"step": "Ti(N(CH3)2)2Cl2* + H* → Ti(N(CH3)2)Cl2* + HN(CH3)2*", "face": "C54-TiSi₂(131)", "about": "Part of a network of reactions for the thermal atomic layer deposition of TiSi2 on itself. The slab was cut from the crystal at rev-vdW-DF2's lattice (a = 4.805, b = 8.267, c = 8.541 Å), and is 7.5 Å thick, with its lowest 50% of atoms held and Si and Ti outermost. In rev-vdW-DF2 its surface energy is 10% above that of the lowest face that was tried, (111), at chemical potentials midway between those of the film's equilibria with its two neighbouring solids. In rev-vdW-DF2's tests of this slab with Cl, CO and an adatom, a finer k-mesh than the energies' moved an energy of adsorption by up to 0.01 eV (0.8%), a wider cell (where the site was the same) by 0.008 eV (0.5%), and more held layers by 0.01 eV (0.7%), where the percentages are of those energies' mean size. By rev-vdW-DF2's static energies this ending would take up more Si even at the film's Si-poor limit, so a lone fragment here binds to a face that would probably be partly covered. The film is taken to be this form of the crystal, though it may grow in another, or be amorphous.", "method": "Plane-wave PAW DFT in our DFT code. rev-vdW-DF2 made the structures and vibrations, from starts that learned potentials proposed, and r²SCAN+rVV10, optB88-vdW and RPBE are single points on those structures. optB88-vdW is close kin to rev-vdW-DF2, so their agreement shows little, and RPBE has no dispersion, so it binds large fragments too weakly. A star marks what is adsorbed. Each fragment is alone in its cell on a clean face, where a film that grows is crowded and rough. Energies are electronic, with no zero-point energy unless they say so. The slab is Ti24Si48, with its lowest 36 atoms held, in a cell of 1.11 nm² by 25 Å, with a dipole correction. Its k-mesh is 2×2 shifted for structures and 3×3 shifted for energies, which are extrapolated from a Gaussian smearing of 0.2 eV. Each energy had a search for lower electronic states. rev-vdW-DF2's also tested for a magnet, and the other methods have spin only where it found one. Wavenumbers are with the slab held still, so by the reduced mass the stretch of a bond to one of its atoms is too low, by up to about half where that atom is much the lighter. Reactants and products are each at their lowest found, and apart, from runs that aren't among those timed here. For a metal complex that any cycle doses, a whole silane, H2, O2, O3 and N2O, that is only among the forms in which it lands from the gas. Atoms count as bonded within 1.22 times the sum of their covalent radii plus 0.1 Å, and hollows of different stacking aren't told apart.", "search": "The learned potential PET-MAD began 18 scans and 40 guesses with the bonds half made, and refined the lowest, which it also tried at 24 other places. Another learned potential climbed from 32 copies of the lowest tops. DFT tried 4 of the lowest paths, and a lower one may exist. Moves between sites and conformers are taken to be faster than the step. One calculator jumped between all these structures, which is the likely cause of any warning on its trajectory's energy.", "known_errors": ["Against 15 barriers of small molecules on Ru, Rh, Ir and NiAl, derived from measurements (three are those of functionals that match molecular beams, one of them RPBE), the mean absolute error was 0.41 eV (46% of the mean size) in rev-vdW-DF2, 0.50 (55%) in r²SCAN+rVV10, 0.35 (39%) in optB88-vdW and 0.16 (18%) in RPBE. On average rev-vdW-DF2 put the 7 from the gas 0.56 eV (77%) too low, the 5 splittings on the surface 0.29 eV (31%) too low and the 3 recombinations 0.28 eV (22%) too high. In rev-vdW-DF2, 29 differences between them of over 0.2 eV (0.87 on average) were 58% off, and 86% had the right sign. So rev-vdW-DF2 missed our pass mark (0.2 eV and 25%, with differences under 50% off and 85% right in sign). RPBE met it. Trends between faces are barely tested. No measured case had a halogen, a precursor or a large ligand, or was on Mo or a silicide.", "In all 26 whole reactions that were checked against tabulated enthalpies (of metal halides, carbonyls and RuO₄), all four methods put the way from the gaseous precursor to the film too far uphill, by a mean 1.6 to 1.9 eV a molecule (47% to 57% of the mean size). Their spread doesn't show this error, and how it's shared among the steps is unknown.", "A random 162 steps were searched again on PET-MAD alone, about three times as hard and from another seed. In rev-vdW-DF2 its top was over 0.1 eV lower (about 14% of a typical barrier) in 24, and that much higher in 11. Only 10 of the lower ones were converged saddles that lead to the products, and those were at most 0.5 eV lower.", "As a test of the program alone, VASP made r²SCAN+rVV10 single points on the same structures for 1099 steps of smaller fragments without spin. Its barriers differed from our DFT code's by a mean 0.004 eV (0.6% of their mean size), and by at most 0.03."], "outcome": "The top is a saddle that was converged on DFT's forces, with a negative curvature along its mode. DFT relaxations from its two sides gave the structures before and after it. Those could stop at 0.05 eV/Å, so either may be a shelf and no true minimum.", "top_above_the_reactants_eV": {"rev-vdW-DF2": 1.25, "r²SCAN+rVV10": 1.39, "optB88-vdW": 1.26, "RPBE": 1.08, "range": "0.31 eV, 25% of their mean size (0.14 eV without RPBE)"}, "reaction_energy_eV": {"rev-vdW-DF2": -1.07, "r²SCAN+rVV10": -1.14, "optB88-vdW": -1.08, "RPBE": -1.63, "range": "0.56 eV, 46% of their mean size (0.07 eV without RPBE)", "signs": "agree"}, "rates": {"about": "By transition-state theory, at kT/h over the highest in free energy of the top and the two sides, with no tunnelling, diffusion or count of equivalent paths. Where two fragments meet, a constant is per site, and is to be multiplied by both coverages. The adsorbate's atoms vibrate harmonically on a rigid slab, with imaginary modes and those under 50 cm⁻¹ raised to that, which understates the entropy of what is loosely bound.", "°C": [200, 300, 400], "forward": {"rev-vdW-DF2_zero_point_change_to_the_top_eV": -0.06, "rev-vdW-DF2_prefactor_over_the_top_at_300_°C_per_s": "5.7e+13", "log10_rate_constant_per_s": {"rev-vdW-DF2": [1.0, 3.3, 4.9], "r²SCAN+rVV10": [-0.5, 2.0, 3.8], "optB88-vdW": [0.9, 3.2, 4.8], "RPBE": [2.8, 4.8, 6.2], "range": [3.3, 2.8, 2.4], "range_without_RPBE": [1.5, 1.3, 1.1]}}, "backward": {"rev-vdW-DF2_zero_point_change_to_the_top_eV": -0.2, "rev-vdW-DF2_prefactor_over_the_top_at_300_°C_per_s": "4.1e+11", "log10_rate_constant_per_s": {"rev-vdW-DF2": [-11.0, -7.0, -4.2], "r²SCAN+rVV10": [-13.3, -8.9, -5.8], "optB88-vdW": [-11.2, -7.2, -4.4], "RPBE": [-15.1, -10.4, -7.1], "range": [4.1, 3.4, 2.9], "range_without_RPBE": [2.3, 1.9, 1.6]}}}, "in_rev-vdW-DF2": {"apart": {"Ti(N(CH3)2)2Cl2*": "Ti to 3 Si and 2 Ti; N to 1 Ti; C to 1 Ti; N to 1 Si; Cl to 1 Ti", "H*": "H to 2 Ti", "Ti(N(CH3)2)Cl2*": "Ti to 3 Si and 2 Ti; N to 1 Ti; C to 1 Ti; Cl to 1 Ti", "HN(CH3)2*": "N to 1 Ti"}, "along_the_path": {"before": {"eV_against_the_top_on_the_structures_mesh": -0.42, "parting_Ti1–N6_Å": 2.23, "forming_N6–H22_Å": 2.4, "bonded": "Ti to 3 Si and 2 Ti; N to 1 Ti (×2); Cl to 1 Ti; H to 1 Si and 1 Ti"}, "top": {"eV_against_the_top_on_the_structures_mesh": 0.0, "parting_Ti1–N6_Å": 3.41, "forming_N6–H22_Å": 1.58, "bonded": "Ti to 3 Si and 2 Ti; N to 1 Ti (×2); Cl to 2 Ti; H to 1 Si and 1 Ti"}, "after": {"eV_against_the_top_on_the_structures_mesh": -1.28, "parting_Ti1–N6_Å": 4.19, "forming_N6–H22_Å": 1.03, "bonded": "Ti to 3 Si and 2 Ti; N to 1 Ti (×2); Cl to 1 Ti"}}, "at_the_top": {"bonds_to_the_slab_Å": {"Ti1–Si(s)": [2.67, 2.67, 2.85], "Ti1–Ti(s)": [2.99, 3.06], "N6–Ti(s)": [2.07], "N15–Ti(s)": [2.12], "Cl21–Ti(s)": [2.73, 2.76], "H22–Si(s)": [1.75], "H22–Ti(s)": [1.92]}, "own_bonds_Å": {"C2–N6": 1.46, "N6–C7": 1.47, "Ti1–N15": 2.09, "C11–N15": 1.49, "N15–C16": 1.49, "Ti1–Cl20": 2.27, "Ti1–Cl21": 2.47}, "bader_charge_e": -0.79, "bader_charges_e": {"Ti1": 1.56, "C2": 0.32, "N6": -1.01, "C7": 0.31, "C11": 0.28, "N15": -1.17, "C16": 0.28, "Cl20": -0.61, "Cl21": -0.67}, "work_function_eV": {"clean": 4.38, "with_it": 4.27}, "d_band_centre_of_the_bonded_atoms_when_clean_eV": 1.04, "largest_move_of_a_slab_atom_Å": 0.29, "wavenumbers_cm-1": "782i 42 73 84 90 107 116 121 133 156 171 177 180 194 209 223 229 247 253 274 275 286 312 389 410 454 495 504 766 871 910 996 1010 1042 1060 1072 1073 1108 1115 1174 1191 1197 1371 1383 1396 1405 1408 1415 1417 1427 1428 1432 1438 1446 2852 2871 2891 2900 2942 2944 2947 2959 2992 3003 3025 3032", "structure_Å": "Ti1 0.00 0.00 1.70; C2 2.22 3.25 2.61; H3 1.93 3.08 3.66; H4 1.33 3.60 2.07; H5 2.99 4.05 2.59; N6 2.74 2.01 2.05; C7 3.75 1.48 2.97; H8 4.51 2.26 3.19; H9 3.27 1.19 3.92; H10 4.27 0.61 2.55; C11 -2.40 -1.26 2.83; H12 -2.81 -0.35 2.36; H13 -2.17 -1.03 3.88; H14 -3.17 -2.05 2.78; N15 -1.16 -1.69 2.13; C16 -0.50 -2.71 3.00; H17 0.42 -3.08 2.54; H18 -1.19 -3.56 3.15; H19 -0.27 -2.27 3.98; Cl20 -0.16 1.02 3.72; Cl21 2.24 -1.01 1.92; H22 3.66 2.44 0.84; Si(s) 0.79 -0.88 -0.70; Si(s) -1.81 0.29 -0.48; Si(s) -0.27 2.15 0.14; Ti(s) 2.43 1.11 0.21; Ti(s) -1.29 -2.14 0.07; Ti(s) 3.27 -1.88 -0.49; Si(s) 4.58 2.31 -0.63"}}, "run_times": ["a search for a fragment's poses with the learned potential PET-MAD (93 atoms): 1,150 s on 16 vCPUs (AMD EPYC).", "a search for a step's saddles with the learned potential PET-MAD (94 atoms): 2,155 s on 16 vCPUs (AMD EPYC).", "rev-vdW-DF2 search for a saddle and its ends in our DFT code, with the learned potential PET-MAD choosing the steps, 2 runs (94 atoms): 541 to 2,802 s each on 16 vCPUs (AMD EPYC, Intel Xeon).", "rev-vdW-DF2 relaxation of a slab in our DFT code (72 atoms): 31 s on 16 vCPUs (AMD EPYC).", "rev-vdW-DF2 single point on a slab in our DFT code, with a search for lower electronic states, 3 runs (72 to 94 atoms): 14 to 519 s each on 16 vCPUs (AMD EPYC, Intel Xeon).", "r²SCAN+rVV10 single point on a slab in our DFT code, with a search for lower electronic states, 2 runs (72 to 94 atoms): 104 to 178 s each on 16 vCPUs (AMD EPYC, Intel Xeon).", "optB88-vdW single point on a slab in our DFT code, with a search for lower electronic states, 2 runs (72 to 94 atoms): 31 to 142 s each on 16 vCPUs (AMD EPYC, Intel Xeon).", "RPBE single point on a slab in our DFT code, with a search for lower electronic states, 2 runs (72 to 94 atoms): 40 to 45 s each on 16 vCPUs (AMD EPYC, Intel Xeon).", "searches for saddles and their ends with a learned potential, and not DFT (94 atoms): 30 s on one shared H100.", "rev-vdW-DF2 force constants of an adsorbate by finite differences in our DFT code, 4 runs (94 atoms): 342 to 1,853 s each on 16 vCPUs (AMD EPYC, Intel Xeon)."]}